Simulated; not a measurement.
{"formula": "C9H17NO3", "space_group": "P-1", "property": "orbital make-up of the electronic states", "method": {"name": "r²SCAN+rVV10, with Löwdin's projections of the states", "program": "our DFT code", "known_error": "In our tests on 61 crystals, our DFT code and VASP agreed within 0.05 eV on a centre and 1 point on a share nine times in ten, but another choice of orbitals often changes a share by 10 to 60% of itself, and typically moves a centre by 0.1 eV, or by 0.3 for an early metal's d and 0.7 for a metal's p."}, "notes": ["Our DFT code projects the states on free atoms' orbitals, made orthogonal by Löwdin's method, and our own script averages over energy, so counts and shares are approximate.", "A shell's centre is the mean energy of the middle 80% of its filled states, over all its element's atoms, and its marks are the means around their 10% and 90% points. Its count includes its share of the bonds, so a formally empty shell has one too.", "Energies are from the valence-band top, and states are counted down to −12 eV. A shell may have gaps between its marks, so its centre is a mean and needn't be a level. Weight in a distant band can pull a mark far out, and the centre too.", "The shares of the highest filled and the lowest empty state are means over any states that are degenerate with them. Those within 0.3 eV can differ, since a flatter band nearby can outweigh that state.", "The rest of the states lies in shells that aren't named, such as most elements' outer s, or in no orbital, as between the atoms.", "The remaining notes are on the crystal's structure and ground state.", "In a crystal of molecules, the gap in r²SCAN+rVV10 was typically 35 to 45% narrower than by G₀W₀ in our tests."], "caution": "Some of these results are doubtful; see the notes after them.", "values": {"filled_shells": {"C 2p": {"electrons_per_atom": 2.8, "centre_eV": -4.52, "lower_mark_eV": -8.4, "upper_mark_eV": -1.7}, "H 1s": {"electrons_per_atom": 0.7, "centre_eV": -4.79, "lower_mark_eV": -9.5, "upper_mark_eV": -1.7}, "O 2p": {"electrons_per_atom": 4.8, "centre_eV": -3.1, "lower_mark_eV": -7.5, "upper_mark_eV": -0.3}, "N 2p": {"electrons_per_atom": 3.8, "centre_eV": -5.13, "lower_mark_eV": -10.1, "upper_mark_eV": -0.5}}, "shares_within_0.3_eV_of_the_valence_band_top_percent": {"O 2p": 66, "C 2p": 21, "H 1s": 7, "N 2p": 4, "the rest": 2}, "shares_within_0.3_eV_of_the_conduction_band_bottom_percent": {"C 2p": 47, "N 2p": 14, "H 1s": 14, "O 2p": 14, "the rest": 11}, "shares_of_the_highest_filled_state_percent": {"O 2p": 68, "C 2p": 22, "H 1s": 6, "N 2p": 1, "the rest": 2}, "shares_of_the_lowest_empty_state_percent": {"C 2p": 44, "H 1s": 16, "N 2p": 14, "O 2p": 13, "the rest": 14}}, "structure": {"cell": {"a": 6.19, "b": 8.719, "c": 9.526, "alpha": 66.33, "beta": 88.86, "gamma": 77.05}, "sites": [["C", "2i", 0.0151, 0.2429, 0.1734], ["C", "2i", 0.049, 0.0479, 0.2535], ["C", "2i", 0.2181, 0.6677, 0.9069], ["C", "2i", 0.2616, 0.6967, 0.0498], ["C", "2i", 0.2835, 0.9552, 0.328], ["C", "2i", 0.3002, 0.3069, 0.6212], ["C", "2i", 0.3043, 0.7698, 0.4403], ["C", "2i", 0.3769, 0.1613, 0.7759], ["C", "2i", 0.4554, 0.3083, 0.4941], ["H", "2i", -0.0238, 0.7055, 0.1473], ["H", "2i", 0.0069, -0.0047, 0.1736], ["H", "2i", 0.0664, 0.9797, 0.6555], ["H", "2i", 0.0834, 0.4165, 0.2382], ["H", "2i", 0.1366, 0.2744, 0.0864], ["H", "2i", 0.133, 0.3025, 0.5901], ["H", "2i", 0.1929, 0.7656, 0.5314], ["H", "2i", 0.2384, 0.8344, 0.0221], ["H", "2i", 0.2413, 0.529, 0.9395], ["H", "2i", 0.2518, 0.6996, 0.379], ["H", "2i", 0.2775, 0.4249, 0.6409], ["H", "2i", 0.3415, 0.7108, 0.8246], ["H", "2i", 0.3314, 0.0264, 0.39], ["H", "2i", 0.4077, 0.2344, 0.4355], ["H", "2i", 0.3871, 0.0442, 0.097], ["H", "2i", 0.4339, 0.6344, 0.0966], ["H", "2i", 0.4318, 0.4397, 0.4068], ["O", "2i", 0.0551, 0.3008, 0.2881], ["O", "2i", 0.1241, 0.6244, 0.1689], ["O", "2i", 0.2674, 0.1549, 0.89], ["N", "2i", 0.4384, 0.9586, 0.2081]], "relaxed_in": "r²SCAN+rVV10", "starting_structure": "a measured one from the Crystallography Open Database"}, "ground_state": {"method": "r²SCAN+rVV10", "program": "our DFT code", "energy_above_hull_meV_per_atom": 104, "magnetic_order": "none"}, "notes_on_the_results": {"notes": ["What a shell has below the lowest energy that is counted, as in the 2s bands of N, O and F, is left out, so its count can be short. That limit may run through a band here, so the marks and centres of N 2p may depend on it."]}, "run_times": {"this_property": ["Our DFT code, r²SCAN+rVV10 single point with density of states (60 atoms, 48 k-points, 441-point k-mesh for the density of states): 1.7 min on 16 vCPUs (AMD EPYC)."]}}